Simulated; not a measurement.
{"formula": "Nb3Si2", "space_group": "P4/mbm", "property": "pair of antisites", "of": {"defect": "Nb and Si on each other's sites", "charge": 0}, "method": {"name": "r²SCAN supercell, relaxed in a fixed cell", "program": "dft", "known_error": "It wasn't checked against measurement; in seven tests a larger cell changed it by up to 0.34 eV, and may change it by more where the two atoms aren't neighbours or leave their sites."}, "notes": ["Two nearby atoms of unlike elements, from among Nb and Si, were exchanged in a supercell of 60 atoms that repeats every 9.5 Å, and all atoms were relaxed in the fixed cell.", "An element's sites are numbered in the order in which the structure lists them."], "values": {"energy_to_exchange_two_nearby_atoms_eV": 4.29}, "structure": {"cell": {"a": 6.732, "c": 3.502}, "sites": [["Nb", "2a", 0, 0, 0], ["Nb", "4h", 0.1718, 0.6718, 0.5], ["Si", "4g", 0.3729, 0.8729, 0]], "relaxed_in": "r²SCAN", "starting_structure": "a calculated one from the Materials Project"}, "ground_state": {"method": "r²SCAN", "program": "dft", "energy_above_hull_meV_per_atom": 16, "magnetic_order": "none"}, "notes_on_the_results": {"notes": ["The cheapest pair is Nb1–Si (2.65 Å), whose exchange takes 4.29 eV.", "The mean distance to the atoms that were nearest to each site goes from 2.65 to 2.67 Å with Si on Nb1's site (1 Nb and 3 Si, which end at 2.47 to 2.79 Å) and from 2.63 to 2.86 Å with Nb on Si's site (2 Si and 7 Nb, which end at 2.47 to 3.42 Å). The distances that shorten by 0.4 Å or more, to under 3.6 Å, are 2 Nb–Si from 3.05 to 2.59 Å, 1 Nb–Si from 3.50 to 2.63 Å, 1 Nb–Si from 3.50 to 3.05 Å, 2 Nb–Si from 3.75 to 3.20 Å and 1 Si–Si from 4.39 to 3.58 Å. Besides, 1 Si and 1 Nb move by 0.8 to 1.0 Å.", "The final run's finer k-points lowered the swap's energy by 0.14 eV, which is included. A learned potential (PET-OMat) gave DFT its first guesses. It also pushed the atoms around this pair to look for other minima, and the lowest that it reached in that way led DFT to the form that counts. Also relaxed: Nb2–Si (2.59 Å) from a pushed guess, 0.25 eV higher; Nb2–Si (2.68 Å), 0.38 eV higher; Nb1–Si (2.65 Å) from its first guess, 0.39 eV higher; Nb2–Si (2.59 Å) from its first guess, 0.45 eV higher. That comparison is only on the relaxation's coarser k-points."]}, "run_times": {"this_property": ["The learned potential PET-OMat, relaxations of a supercell with an antisite pair (60 atoms, 3 defect positions): 51 s on 16 vCPUs (AMD EPYC).", "r²SCAN relaxation in a fixed cell, 6 runs (60 atoms, 3×3×3 k-mesh): from 52 s (5 steps) to 1.8 min (7 steps) on 16 vCPUs (AMD EPYC), summing to 8.1 min.", "r²SCAN single point, 11 runs (60 atoms): from 78 s (3×3×3 k-mesh, spin-polarised) to 2.9 min (150 k-points) on 16 vCPUs (AMD EPYC), summing to 19 min.", "r²SCAN single point, 2 runs (10 atoms): 8 s (162 k-points) and 17 s (900 k-points) on 4 vCPUs (AMD EPYC).", "Together these used 7.5 vCPU-hours.", "Its runs, timed or not, include those on the perfect crystal."]}}